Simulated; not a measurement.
{"series": "Reduction of M(IV) with 2 × fluoride, at a net charge of 0, to M(II), with a proton for each electron", "what_changes": "the element M", "about": "These values are gathered from the members' own records, and the series may have further members that aren't given here. A pair of members is compared in the methods that have both. The methods disagree on it if two put it in opposite orders, each by more than any stated margin, and it's otherwise too close to tell if one is within that margin. Signs are counted likewise. A percentage is null where the mean size is within the margin. Agreement between methods doesn't show that they're right.", "quantities": [{"quantity": "standard potential against the hydrogen electrode, in V, with 12 outer waters", "methods_and_checks": ["Single points in def2-TZVPD and SMD water, with any CCSD(T) in a local approximation (DLPNO) and near its basis limit, on B3LYP-D4's structures and vibrations of the lowest forms that a learned potential proposed, at 25 °C. Any CCSD(T) has ωB97M-V's outer waters. All methods share their arrangements, which scatter by about 6 kJ/mol a solute, so small differences between members may be chance. Against 76 potentials that were measured, or follow from measured constants, ωB97M-V's values with 12 outer waters were 0.20 V off on average (34% of their mean size), with a mean error of +0.12. The other methods' average misses were: PBE0-D3(BJ) 0.19, r²SCAN-D4 0.31, CCSD(T) 0.08 (on 12). Between like-charged cases that differ only in the ion or the ligand, the 104 changes were off by 35% of their measured mean size, and 96% of the 83 of 0.2 V or more had the right sign. Within one oxidation state, the 46 changes were off by 14% of their measured mean size, and 100% of the 35 of 0.2 V or more had the right sign. The check of ωB97M-V, whose marks were 0.3 V, 50% and 85%, was passed."], "members": [{"member": "Ge", "note": "[GeF₂(OH)₂(H₂O)₂] + 2 H⁺ + 2 e⁻ ⇌ [GeF₂(H₂O)] + 3 H₂O.", "ωB97M-V": -0.14, "PBE0-D3(BJ)": -0.05, "r²SCAN-D4": -0.25, "CCSD(T)": -0.02}, {"member": "Sn", "note": "[SnF₂(OH)₂(H₂O)₂] + 2 H⁺ + 2 e⁻ ⇌ [SnF₂(H₂O)] + 3 H₂O.", "ωB97M-V": 0.14, "PBE0-D3(BJ)": 0.28, "r²SCAN-D4": 0.09, "CCSD(T)": 0.1}], "agreement": {"margin": 0.05, "all methods": {"on_each_member's_sign": {"agree": 1, "disagree": 0, "too_close_to_tell": 1}, "on_each_pair's_order": {"agree": 1, "disagree": 0}}, "PBE0-D3(BJ) against ωB97M-V": {"on_each_member's_sign": {"agree": 1, "disagree": 0, "too_close_to_tell": 1}, "on_each_pair's_order": {"agree": 1, "disagree": 0}, "mean_difference": 0.115, "mean_absolute_difference_as_percent_of_the_mean_size": 82.1, "mean_absolute_difference_in_changes_between_members_as_percent_of_their_mean_size": 17.9}, "r²SCAN-D4 against ωB97M-V": {"on_each_member's_sign": {"agree": 2, "disagree": 0}, "on_each_pair's_order": {"agree": 1, "disagree": 0}, "mean_difference": -0.08, "mean_absolute_difference_as_percent_of_the_mean_size": 57.1, "mean_absolute_difference_in_changes_between_members_as_percent_of_their_mean_size": 21.4}, "CCSD(T) against ωB97M-V": {"on_each_member's_sign": {"agree": 1, "disagree": 0, "too_close_to_tell": 1}, "on_each_pair's_order": {"agree": 1, "disagree": 0}, "mean_difference": 0.04, "mean_absolute_difference_as_percent_of_the_mean_size": 57.1, "mean_absolute_difference_in_changes_between_members_as_percent_of_their_mean_size": 57.1}}}, {"quantity": "standard potential against the hydrogen electrode, in V, with no outer waters", "methods_and_checks": ["Single points in def2-TZVPD and SMD water, with any CCSD(T) in a local approximation (DLPNO) and near its basis limit, on B3LYP-D4's structures and vibrations of the lowest forms that a learned potential proposed, at 25 °C. Each species' form was chosen by ωB97M-V, allowing for outer waters, and so needn't be its lowest without them, or in another method. Against 76 potentials that were measured, or follow from measured constants, ωB97M-V's values with no outer waters were 0.47 V off on average (83% of their mean size), with a mean error of +0.43. The other methods' average misses were: PBE0-D3(BJ) 0.36, r²SCAN-D4 0.27, LC-ωPBE-D3(BJ) 0.44, CCSD(T) 0.29 (on 12). Between like-charged cases that differ only in the ion or the ligand, the 104 changes were off by 29% of their measured mean size, and 99% of the 83 of 0.2 V or more had the right sign. Within one oxidation state, the 46 changes were off by 18% of their measured mean size, and 100% of the 35 of 0.2 V or more had the right sign. The check of ωB97M-V, whose marks were 0.3 V, 50% and 85%, was missed."], "members": [{"member": "Ge", "note": "[GeF₂(OH)₂(H₂O)₂] + 2 H⁺ + 2 e⁻ ⇌ [GeF₂(H₂O)] + 3 H₂O.", "ωB97M-V": 0.06, "PBE0-D3(BJ)": 0.07, "r²SCAN-D4": -0.11, "LC-ωPBE-D3(BJ)": -0.02, "CCSD(T)": 0.18}, {"member": "Sn", "note": "[SnF₂(OH)₂(H₂O)₂] + 2 H⁺ + 2 e⁻ ⇌ [SnF₂(H₂O)] + 3 H₂O.", "ωB97M-V": 0.39, "PBE0-D3(BJ)": 0.46, "r²SCAN-D4": 0.28, "LC-ωPBE-D3(BJ)": 0.32, "CCSD(T)": 0.35}], "agreement": {"margin": 0.05, "all methods": {"on_each_member's_sign": {"agree": 1, "disagree": 1}, "on_each_pair's_order": {"agree": 1, "disagree": 0}}, "PBE0-D3(BJ) against ωB97M-V": {"on_each_member's_sign": {"agree": 2, "disagree": 0}, "on_each_pair's_order": {"agree": 1, "disagree": 0}, "mean_difference": 0.04, "mean_absolute_difference_as_percent_of_the_mean_size": 17.8, "mean_absolute_difference_in_changes_between_members_as_percent_of_their_mean_size": 18.2}, "r²SCAN-D4 against ωB97M-V": {"on_each_member's_sign": {"agree": 1, "disagree": 1}, "on_each_pair's_order": {"agree": 1, "disagree": 0}, "mean_difference": -0.14, "mean_absolute_difference_as_percent_of_the_mean_size": 62.2, "mean_absolute_difference_in_changes_between_members_as_percent_of_their_mean_size": 18.2}, "LC-ωPBE-D3(BJ) against ωB97M-V": {"on_each_member's_sign": {"agree": 1, "disagree": 0, "too_close_to_tell": 1}, "on_each_pair's_order": {"agree": 1, "disagree": 0}, "mean_difference": -0.075, "mean_absolute_difference_as_percent_of_the_mean_size": 33.3, "mean_absolute_difference_in_changes_between_members_as_percent_of_their_mean_size": 3.0}, "CCSD(T) against ωB97M-V": {"on_each_member's_sign": {"agree": 2, "disagree": 0}, "on_each_pair's_order": {"agree": 1, "disagree": 0}, "mean_difference": 0.04, "mean_absolute_difference_as_percent_of_the_mean_size": 35.6, "mean_absolute_difference_in_changes_between_members_as_percent_of_their_mean_size": 48.5}}}]}